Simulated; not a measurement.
{"molecule": "Mo(O)Et", "what": "How ethyloxomolybdenum ionises, takes up an electron and breaks into ions, in the gas", "formula": "C2H5MoO", "ligands": {"Et": "ethyl"}, "about": "Each species is calculated as one molecule in vacuum, in its lowest form found. Molecules are chosen to fill series, and some have never been made.", "series": ["The ions of Mo(O)X, in the gas", "The ions of MoOₙEt, in the gas", "Ions by the loss of O from Mo(O)X, in the gas", "Ions by the loss of X from Mo(O)X, in the gas", "Ions by the loss of Et from MoOₙEt, in the gas"], "method": {"program": "PySCF 2.15.1, with density fitting. Our own code converges most of its orbitals, by direct minimisation, moves the atoms, and does some of its sums in a faster order.", "structures": "Relaxed in ωB97X-D3(BJ) and def2-TZVP (def2-SVP on C and H past 12 atoms), with core potentials beyond Kr, and with diffuse s and p functions for an anion. Differences of its forces gave the harmonic vibrations. Hirshfeld's charges and spins rest on spherical, spin-restricted Hartree–Fock atoms in their ground configurations, with fractional fillings.", "search": "A neutral's shapes, conformers and spins were searched with the learned potential OrbMol-v2, and then with DFT. Each ion was relaxed in its likely spins, first in def2-SVP, from the neutral's structure, from forms that the potential proposed and, with up to 8 atoms, from stretched and bent ones. It's the lowest form that any start reached, even if its bonds changed. Other isomers weren't searched for, and may lie lower.", "energies": "Differences of single points on those structures, with all electrons and scalar relativity (X2C), in x2c-TZVPPall with diffuse s, p and d functions (on H, x2c-TZVPall with a diffuse s). Each electronic state is the lowest found in ωB97X-D3(BJ), and the other methods start from it. Open shells are unrestricted, and so is a singlet where that was found to lower it. The main method is ωB97M-V, whose VV10 term is added after convergence, and B2GP-PLYP is a double hybrid. Each species has the spin that is lowest in ωB97M-V, unless all three other functionals put another lower. PBE0, and r²SCAN more so, tend to spread a hole or an extra electron too widely, which makes such ions too stable. An anion counts only if it holds its electron, in ωB97M-V and at its own structure, since the energy of one that doesn't depends on the basis.", "CCSD(T)": "On BHandHLYP's determinant of the same state, in x2c-QZVPPall with diffuse s to f functions (on H, x2c-TZVPPall with diffuse s and p). The empty orbitals are cut to the natural ones with fillings over about 10⁻⁴, and MP2 adds the rest. The valence is correlated, with the outer core of groups 1 to 12 and the filled d shell of groups 13 and 14. It isn't extrapolated to a complete basis.", "shared_terms": "Every method's value includes the same spin–orbit shift, from two-component X2C with Boettger's screening, in a split-valence basis, with 30% exact and 70% non-collinear Slater exchange, whose spin part is scaled where a transition metal's spin would otherwise change. In tests that scaling itself lowered a state by up to 0.14 eV (2% of an ionisation energy), and which states had it isn't recorded. The shift can also miss much of a degenerate level's lowering, which matters most in small radicals of heavy metals. Adiabatic values and thresholds are for 0 K, with the same unscaled zero-point energies. Vertical ones have none. An affinity is positive where the anion lies below the neutral.", "neutrals_whose_search_was_refined_in_PBE0-D3(BJ)_in_dft": ["MoO", "C2H5"]}, "checks_against_measurements": ["On 24 measured vertical ionisation energies of transition metals' compounds (d⁰ and d¹⁰ halides and oxides, metallocenes and two carbonyls), ωB97M-V is off by a mean of 0.22 eV (2.3%), which passes the limit of 5% that was set beforehand, as do its trends. It had no case like this one, so this counts as unchecked.", "On 23 measured adiabatic ionisation energies of transition metals' compounds (small oxides, carbonyls, Cp compounds and three monofluorides), ωB97M-V is off by a mean of 0.22 eV (2.9%), which passes the limit of 5% that was set beforehand, as do its trends. It had no case like this one, so this counts as unchecked.", "On 36 measured adiabatic electron affinities of transition metals' compounds (mostly oxides and carbonyls, with only two halides), ωB97M-V is off by a mean of 0.20 eV (9.8%), which passes the limit of 12% that was set beforehand, as do its trends. It had no case like this one, so this counts as unchecked.", "On 14 measured vertical detachment energies (two thirds of them of metal halides' closed-shell anions), ωB97M-V is off by a mean of 0.13 eV (2.7%), but that is too few to judge. It gave no value for 1 more. Its mean signed error is -2.0%, and its largest is 0.22 eV. Its differences between related molecules are 17% off, and 5 of the 5 that are clearly not zero have the right sign. The other methods' mean errors are PBE0-D3(BJ) 11.1% on 14, r²SCAN-D4 15.0% on 14, B2GP-PLYP-D3(BJ) 5.4% on 14, CCSD(T) 1.2% on 14.", "On 16 measured thresholds of dissociative ionisation (of halomethanes, three hydrides and three carbonyls), ωB97M-V is off by a mean of 0.25 eV (2.1%), which passes the limit of 3% that was set beforehand, as do its trends. It had no case like this one, so this counts as unchecked.", "Vertical affinities and the other thresholds have no check of their own."], "check_of_the_search": "120 of these molecules, of up to 25 atoms, were drawn at random and calculated again from other starts, with twice the search. Of 63 main-group ones, 59 kept their ionisation energies and adiabatic affinity within 0.05 eV (about 0.5% of an ionisation energy), and in 1 a value changed by over 0.2 eV or only one search found the ion. Of 57 with a transition metal, 54 kept their ionisation energies and adiabatic affinity within 0.05 eV (about 0.5% of an ionisation energy), and in none a value changed by over 0.2 eV or only one search found the ion.", "check_in_a_second_code": "Psi4 1.11 repeated ωB97M-V's single points for 56 small molecules drawn at random, from its own first guess and with no search for the electronic state. Of 99 adiabatic ionisation energies and affinities, 88 agree within 0.02 eV (about 0.2% of an ionisation energy, or 1% of an affinity), and 9 differ by over 0.1 eV. In 8 of those Psi4's total energies are the higher, as they would be if it stopped in a higher state. The median difference is 0.3 meV. ", "doubts": ["Some of these results are doubtful; see the notes after them."], "ionisation": {"vertical_ionisation_energy": {"eV": {"ωB97M-V": 7.24, "PBE0-D3(BJ)": 7.33, "r²SCAN-D4": 7.4, "B2GP-PLYP-D3(BJ)": 7.2, "CCSD(T)": 7.3}, "agreement": "They agree on its sign, and span 0.20 eV (3% of ωB97M-V's).", "of_which_eV": {"spin–orbit": 0.0}}, "adiabatic_ionisation_energy": {"the_ion_is": "rearranged", "eV": {"ωB97M-V": 7.03, "PBE0-D3(BJ)": 7.31, "r²SCAN-D4": 7.34, "B2GP-PLYP-D3(BJ)": 7.05, "CCSD(T)": 7.15}, "agreement": "They agree on its sign, and span 0.31 eV (4% of ωB97M-V's).", "of_which_eV": {"zero-point": 0.01, "spin–orbit": -0.01}}, "the_ion's_relaxation_from_the_neutral's_structure_in_ωB97M-V_eV": -0.22, "the_orbital_that_is_emptied_in_ωB97M-V": {"percent_on": {"Mo 5s": 39, "Mo 4d": 33, "O 2p": 16, "beyond the free atoms' filled and partly filled shells": 9}, "rms_radius_Å": 1.7, "without_that_electron_it_is_a": "triplet"}, "notes": ["Mo(O)Et⁺ has 1 new Mo–H contact at a bonding distance (1.86 Å).", "A spectrum is unlikely to show the adiabatic value, since that form is so unlike the neutral, and a barrier may lie between them."]}, "attachment": {"vertical_electron_affinity": {"eV": {"ωB97M-V": 0.69, "PBE0-D3(BJ)": 0.51, "r²SCAN-D4": 0.49, "B2GP-PLYP-D3(BJ)": 0.53, "CCSD(T)": 0.71}, "agreement": "They agree on its sign, and span 0.22 eV (32% of ωB97M-V's).", "of_which_eV": {"spin–orbit": 0.02}}, "adiabatic_electron_affinity": {"eV": {"ωB97M-V": 1.03, "PBE0-D3(BJ)": 0.81, "r²SCAN-D4": 0.77, "B2GP-PLYP-D3(BJ)": 0.93, "CCSD(T)": 1.08}, "agreement": "They agree on its sign, and span 0.31 eV (30% of ωB97M-V's).", "of_which_eV": {"zero-point": 0.03, "spin–orbit": 0.01}}, "anion's_vertical_detachment_energy": {"eV": {"ωB97M-V": 1.07, "PBE0-D3(BJ)": 0.85, "r²SCAN-D4": 0.82, "B2GP-PLYP-D3(BJ)": 0.94, "CCSD(T)": 1.1}, "agreement": "They agree on its sign, and span 0.28 eV (26% of ωB97M-V's).", "of_which_eV": {"spin–orbit": 0.01}}, "the_ion's_relaxation_from_the_neutral's_structure_in_ωB97M-V_eV": -0.32, "the_extra_electron's_orbital_in_the_relaxed_anion_in_ωB97M-V": {"percent_on": {"Mo 5s": 56, "Mo 4d": 34, "beyond the free atoms' filled and partly filled shells": 5}, "rms_radius_Å": 2.1, "without_that_electron_it_is_a": "quartet"}}, "breaking": {"a_threshold_is": "The least energy that an electron has to bring, for two parts at rest in their lowest forms. An ion can appear later than that, since no barrier or rate of breaking is calculated, and attachment happens only at the molecule's resonances, which aren't calculated either. A negative threshold means that the step gives out energy. To break a bond into neutrals or an ion pair, an electron usually has to excite the molecule first, which can take several eV more than the energy given. Only the breaks that are listed were calculated, and another, such as one within a ligand or the loss of H2 or HX, may need less.", "breaks": [{"parts": [{"species": "MoEt", "name": "ethylmolybdenum", "spins": {"MoEt": "sextet", "MoEt⁺": "quintet", "MoEt⁻": "quintet"}, "in_ωB97M-V_eV": {"adiabatic ionisation energy, to MoEt⁺ (rearranged)": 6.5, "adiabatic electron affinity": 0.58}, "notes": ["MoEt⁺ has 1 new Mo–C contact at a bonding distance (2.40 Å) and 1 new Mo–H contact at a bonding distance (1.95 Å).", "In the search's def2-SVP, the lowest form with the neutral's bonds is a septet 1.3 eV higher, which may not be a minimum."]}, {"species": "O", "name": "oxygen atom", "spins": {"O": "triplet", "O⁺": "quartet", "O⁻": "doublet"}, "in_ωB97M-V_eV": {"adiabatic ionisation energy": 13.79, "adiabatic electron affinity": 1.47}}], "thresholds": [{"bond dissociation energy at 0 K": "Mo(O)Et → MoEt + O", "eV": {"ωB97M-V": 6.04, "PBE0-D3(BJ)": 5.86, "r²SCAN-D4": 6.16, "B2GP-PLYP-D3(BJ)": 6.28, "CCSD(T)": 6.21}, "agreement": "They agree on its sign, and span 0.42 eV (7% of ωB97M-V's).", "of_which_eV": {"zero-point": -0.08, "spin–orbit": 0.01}}, {"dissociative ionisation": "e⁻ + Mo(O)Et → MoEt⁺ (rearranged) + O + 2 e⁻", "eV": {"ωB97M-V": 12.54, "PBE0-D3(BJ)": 12.51, "r²SCAN-D4": 12.93, "B2GP-PLYP-D3(BJ)": 12.87, "CCSD(T)": 12.87}, "agreement": "They agree on its sign, and span 0.42 eV (3% of ωB97M-V's).", "of_which_eV": {"zero-point": -0.08, "spin–orbit": 0.01}, "dissociation_energy_of_Mo(O)Et⁺_into_these_in_ωB97M-V_eV": 5.51}, {"dissociative ionisation": "e⁻ + Mo(O)Et → MoEt + O⁺ + 2 e⁻", "eV": {"ωB97M-V": 19.83, "PBE0-D3(BJ)": 19.69, "r²SCAN-D4": 19.85, "B2GP-PLYP-D3(BJ)": 19.92, "CCSD(T)": 19.72}, "agreement": "They agree on its sign, and span 0.23 eV (1% of ωB97M-V's).", "of_which_eV": {"zero-point": -0.08, "spin–orbit": 0.01}, "dissociation_energy_of_Mo(O)Et⁺_into_these_in_ωB97M-V_eV": 12.8}, {"dissociative attachment": "e⁻ + Mo(O)Et → MoEt⁻ + O", "eV": {"ωB97M-V": 5.46, "PBE0-D3(BJ)": 5.52, "r²SCAN-D4": 5.83, "B2GP-PLYP-D3(BJ)": 5.84, "CCSD(T)": 5.59}, "agreement": "They agree on its sign, and span 0.38 eV (7% of ωB97M-V's).", "of_which_eV": {"zero-point": -0.1, "spin–orbit": 0.01}, "dissociation_energy_of_Mo(O)Et⁻_into_these_in_ωB97M-V_eV": 6.49}, {"dissociative attachment": "e⁻ + Mo(O)Et → MoEt + O⁻", "eV": {"ωB97M-V": 4.57, "PBE0-D3(BJ)": 4.49, "r²SCAN-D4": 4.67, "B2GP-PLYP-D3(BJ)": 4.9, "CCSD(T)": 4.82}, "agreement": "They agree on its sign, and span 0.41 eV (9% of ωB97M-V's).", "of_which_eV": {"zero-point": -0.08, "spin–orbit": 0.01}, "dissociation_energy_of_Mo(O)Et⁻_into_these_in_ωB97M-V_eV": 5.6}, {"ion pair": "e⁻ + Mo(O)Et → MoEt⁺ (rearranged) + O⁻ + e⁻", "eV": {"ωB97M-V": 11.07, "PBE0-D3(BJ)": 11.14, "r²SCAN-D4": 11.44, "B2GP-PLYP-D3(BJ)": 11.49, "CCSD(T)": 11.47}, "agreement": "They agree on its sign, and span 0.42 eV (4% of ωB97M-V's).", "of_which_eV": {"zero-point": -0.08, "spin–orbit": 0.0}}]}, {"parts": [{"species": "MoO", "name": "molybdenum monoxide", "spins": {"MoO": "quintet", "MoO⁺": "quartet", "MoO⁻": "quartet"}, "in_ωB97M-V_eV": {"adiabatic ionisation energy": 7.53, "adiabatic electron affinity": 1.18}}, {"species": "C2H5", "name": "ethyl radical", "spins": {"C2H5": "doublet", "C2H5⁺": "singlet", "C2H5⁻": "singlet"}, "in_ωB97M-V_eV": {"adiabatic ionisation energy": 7.99, "adiabatic electron affinity": -0.24}}], "thresholds": [{"bond dissociation energy at 0 K": "Mo(O)Et → MoO + C2H5", "eV": {"ωB97M-V": 2.7, "PBE0-D3(BJ)": 2.63, "r²SCAN-D4": 2.56, "B2GP-PLYP-D3(BJ)": 2.74, "CCSD(T)": 2.74}, "agreement": "They agree on its sign, and span 0.18 eV (7% of ωB97M-V's).", "of_which_eV": {"zero-point": -0.12, "spin–orbit": -0.05}}, {"dissociative ionisation": "e⁻ + Mo(O)Et → MoO⁺ + C2H5 + 2 e⁻", "eV": {"ωB97M-V": 10.24, "PBE0-D3(BJ)": 10.27, "r²SCAN-D4": 10.24, "B2GP-PLYP-D3(BJ)": 10.13, "CCSD(T)": 10.15}, "agreement": "They agree on its sign, and span 0.14 eV (1% of ωB97M-V's).", "of_which_eV": {"zero-point": -0.11, "spin–orbit": 0.0}, "dissociation_energy_of_Mo(O)Et⁺_into_these_in_ωB97M-V_eV": 3.2}, {"dissociative ionisation": "e⁻ + Mo(O)Et → MoO + C2H5⁺ + 2 e⁻", "eV": {"ωB97M-V": 10.7, "PBE0-D3(BJ)": 10.8, "r²SCAN-D4": 10.85, "B2GP-PLYP-D3(BJ)": 10.83, "CCSD(T)": 10.83}, "agreement": "They agree on its sign, and span 0.15 eV (1% of ωB97M-V's).", "of_which_eV": {"zero-point": -0.08, "spin–orbit": -0.05}, "dissociation_energy_of_Mo(O)Et⁺_into_these_in_ωB97M-V_eV": 3.66}, {"dissociative attachment": "e⁻ + Mo(O)Et → MoO⁻ + C2H5", "eV": {"ωB97M-V": 1.52, "PBE0-D3(BJ)": 1.71, "r²SCAN-D4": 1.68, "B2GP-PLYP-D3(BJ)": 1.69, "CCSD(T)": 1.5}, "agreement": "They agree on its sign, and span 0.21 eV (14% of ωB97M-V's).", "of_which_eV": {"zero-point": -0.12, "spin–orbit": -0.04}, "dissociation_energy_of_Mo(O)Et⁻_into_these_in_ωB97M-V_eV": 2.54}, {"dissociative attachment": "e⁻ + Mo(O)Et → MoO + C2H5⁻", "eV": {"ωB97M-V": 2.95, "PBE0-D3(BJ)": 3.02, "r²SCAN-D4": 3.0, "B2GP-PLYP-D3(BJ)": 3.08, "CCSD(T)": 2.96}, "agreement": "They agree on its sign, and span 0.13 eV (4% of ωB97M-V's).", "of_which_eV": {"zero-point": -0.16, "spin–orbit": -0.05}, "dissociation_energy_of_Mo(O)Et⁻_into_these_in_ωB97M-V_eV": 3.97}, {"ion pair": "e⁻ + Mo(O)Et → MoO⁻ + C2H5⁺ + e⁻", "eV": {"ωB97M-V": 9.51, "PBE0-D3(BJ)": 9.88, "r²SCAN-D4": 9.97, "B2GP-PLYP-D3(BJ)": 9.78, "CCSD(T)": 9.59}, "agreement": "They agree on its sign, and span 0.46 eV (5% of ωB97M-V's).", "of_which_eV": {"zero-point": -0.08, "spin–orbit": -0.04}}]}], "notes": ["In ωB97M-V the lowest dissociative ionisation here is e⁻ + Mo(O)Et → MoO⁺ + C2H5 + 2 e⁻, at 10.24 eV. It's the lowest in the other methods too.", "In ωB97M-V the lowest dissociative attachment here is e⁻ + Mo(O)Et → MoO⁻ + C2H5, at 1.52 eV. It's the lowest in the other methods too."]}, "structures": [{"species": "Mo(O)Et", "spin": "quartet", "⟨S²⟩_in_ωB97M-V": 3.77, "spins_relaxed": ["doublet", "quartet"], "electronic_energies_of_other_low_spins_over_this_one_eV": {"doublet": {"ωB97M-V": 0.38, "PBE0-D3(BJ)": 0.46, "r²SCAN-D4": 0.42, "B2GP-PLYP-D3(BJ)": 0.41, "note": "This is a mixture of spins (⟨S²⟩ is 1.37 in ωB97M-V), so the pure doublet's gap may differ much."}}, "starts_relaxed": {"by the learned potential": 34, "by DFT": 2}, "in_ωB97X-D3(BJ)": {"parts": [{"part": "Mo", "count": 1, "Hirshfeld_charge_e": 0.52, "Hirshfeld_spin": 2.79}, {"part": "O", "count": 1, "distances_Å": {"Mo–O": 1.674}, "Hirshfeld_charge_e": -0.39, "Hirshfeld_spin": 0.05}, {"part": "Et", "count": 1, "distances_Å": {"Mo–C": 2.112}, "Hirshfeld_charge_e": -0.12, "Hirshfeld_spin": 0.16}], "angles_degrees": {"C–Mo–O": [127]}, "zero_point_energy_eV": 1.802, "atoms_Å": "Mo 0.000 0.000 0.000; O -0.017 -0.283 -1.650; C 1.392 -0.512 2.047; C 1.614 0.713 1.162; H 1.252 -0.287 3.105; H 0.431 -1.076 1.802; H 2.166 -1.269 1.933; H 1.399 1.650 1.681; H 2.602 0.758 0.712"}}, {"species": "Mo(O)Et⁺", "spin": "singlet", "spins_relaxed": ["singlet", "triplet", "quintet"], "electronic_energies_of_other_low_spins_over_this_one_eV": {"triplet": {"ωB97M-V": 0.09, "PBE0-D3(BJ)": -0.12, "r²SCAN-D4": -0.1, "B2GP-PLYP-D3(BJ)": 0.03}}, "starts_relaxed": {"by the learned potential": 36, "by DFT": 5}, "in_ωB97X-D3(BJ)": {"parts": [{"part": "Mo", "count": 1, "Hirshfeld_charge_e": 1.0}, {"part": "O", "count": 1, "distances_Å": {"Mo–O": 1.612}, "Hirshfeld_charge_e": -0.2}, {"part": "Et", "count": 1, "distances_Å": {"Mo–C": 2.077}, "Hirshfeld_charge_e": 0.2}], "angles_degrees": {"C–Mo–O": [110]}, "zero_point_energy_eV": 1.816, "atoms_Å": "Mo 0.000 0.000 0.000; O 0.058 -0.873 -1.354; C 1.819 -0.559 1.373; C 1.908 0.643 0.511; H 1.851 -0.412 2.453; H 0.717 -1.085 1.327; H 2.436 -1.398 1.060; H 1.935 1.617 1.004; H 2.618 0.584 -0.310"}}, {"species": "Mo(O)Et⁻", "spin": "triplet", "⟨S²⟩_in_ωB97M-V": 2.03, "spins_relaxed": ["singlet", "triplet", "quintet"], "electronic_energies_of_other_low_spins_over_this_one_eV": {"quintet": {"ωB97M-V": 0.09, "PBE0-D3(BJ)": -0.13, "r²SCAN-D4": -0.18, "B2GP-PLYP-D3(BJ)": 0.09}, "singlet": {"ωB97M-V": 0.33, "PBE0-D3(BJ)": 0.24, "r²SCAN-D4": 0.11, "B2GP-PLYP-D3(BJ)": 0.25, "note": "This is a mixture of spins (⟨S²⟩ is 0.99 in ωB97M-V), so the pure singlet's gap may differ much. It's probably about twice as large."}}, "starts_relaxed": {"by the learned potential": 48, "by DFT": 7}, "in_ωB97X-D3(BJ)": {"parts": [{"part": "Mo", "count": 1, "Hirshfeld_charge_e": -0.11, "Hirshfeld_spin": 1.98}, {"part": "O", "count": 1, "distances_Å": {"Mo–O": 1.689}, "Hirshfeld_charge_e": -0.49, "Hirshfeld_spin": -0.02}, {"part": "Et", "count": 1, "distances_Å": {"Mo–C": 2.145}, "Hirshfeld_charge_e": -0.4, "Hirshfeld_spin": 0.04}], "angles_degrees": {"C–Mo–O": [125]}, "zero_point_energy_eV": 1.776, "atoms_Å": "Mo 0.000 0.000 0.000; O 1.407 -0.579 -0.733; C 0.993 2.854 1.062; C -0.193 1.891 0.995; H 1.327 3.132 0.057; H 1.849 2.386 1.557; H 0.770 3.787 1.603; H -0.540 1.629 2.011; H -1.058 2.371 0.502"}}], "notes_on_the_results": {"doubts": ["ωB97M-V is 0.40 eV from CCSD(T) for e⁻ + Mo(O)Et → MoEt⁺ (rearranged) + O⁻ + e⁻, so the main value is unsure.", "CCSD(T) is unsure, since its triples move it by 0.78 eV for e⁻ + Mo(O)Et → MoEt + O⁺ + 2 e⁻ (and over 0.6 eV for 2 more thresholds).", "The methods disagree on the spin of Mo(O)Et⁺: the triplet is lower in PBE0-D3(BJ) and r²SCAN-D4, by up to 0.12 eV. The relaxed Mo(O)Et⁺ is taken as the singlet in every method.", "The methods disagree on the spin of Mo(O)Et⁻: the quintet is lower in PBE0-D3(BJ) and r²SCAN-D4, by up to 0.18 eV. The relaxed Mo(O)Et⁻ is taken as the triplet in every method.", "In the reference determinant of B2GP-PLYP-D3(BJ), Mo(O)Et⁻ is a mixture of spins (⟨S²⟩ is 2.22, against 2.00 for a pure triplet), which makes B2GP-PLYP-D3(BJ) less sure.", "In the reference determinant of B2GP-PLYP-D3(BJ), MoEt⁻ is a mixture of spins (⟨S²⟩ is 6.59, against 6.00 for a pure quintet), which makes B2GP-PLYP-D3(BJ) less sure.", "The methods disagree on the spin of MoO⁺: the doublet is lower in ωB97M-V, by up to 0.10 eV. The relaxed MoO⁺ is taken as the quartet in every method.", "The methods disagree on the spin of MoO⁻: the sextet is lower in PBE0-D3(BJ) and r²SCAN-D4, by up to 0.23 eV. The relaxed MoO⁻ is taken as the quartet in every method.", "In the reference determinant of B2GP-PLYP-D3(BJ), Mo(O)Et⁻ at the neutral's structure is a mixture of spins (⟨S²⟩ is 2.40, against 2.00 for a pure triplet), which makes B2GP-PLYP-D3(BJ) less sure."]}, "run_times": ["search over shapes, conformers and spins, with the learned potential OrbMol-v2, 2 runs (8 to 9 atoms): 22 s each on 4 vCPUs (AMD EPYC, Intel Xeon).", "ωB97X-D3(BJ) relaxations of a neutral species, with its vibrations, and its single points in four functionals and with spin–orbit coupling, and its ions at that structure, its Hartree–Fock orbitals and its dipole in small fields, in PySCF, 5 runs (1 to 9 atoms): 36 to 1,117 s each on 4 vCPUs (AMD EPYC, Intel Xeon).", "CCSD(T) in a quadruple-zeta basis, in PySCF, 6 runs (9 atoms): 79 to 822 s each on 16 vCPUs (AMD EPYC, Intel Xeon).", "search over the ions' shapes, conformers and spins, with the learned potential OrbMol-v2, 3 runs (7 to 9 atoms): 36 to 58 s each on 4 vCPUs (AMD EPYC).", "ωB97X-D3(BJ) relaxations of a cation, with its vibrations, and its single points in four functionals and with spin–orbit coupling, in PySCF, 5 runs (1 to 9 atoms): 7 to 983 s each on 4 vCPUs (AMD EPYC, Intel Xeon).", "ωB97X-D3(BJ) relaxations of an anion, with its vibrations, and its single points in four functionals and with spin–orbit coupling, in PySCF, 5 runs (1 to 9 atoms): 10 to 1,366 s each on 4 vCPUs (AMD EPYC, Intel Xeon).", "CCSD(T) in a quadruple-zeta basis, in PySCF, 6 runs (8 atoms): 182 to 401 s each on 8 vCPUs (AMD EPYC, Intel Xeon).", "CCSD(T) in a quadruple-zeta basis, in PySCF, 9 runs (1 to 7 atoms): 5 to 182 s each on 4 vCPUs (AMD EPYC)."]}